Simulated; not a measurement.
{"material": "amorphous Sb₃₄Se₆₆", "family": "selector and phase-change alloys", "design": {"base": "Se", "second": "Sb", "second_percent": 34, "third": null, "third_percent": 0, "fourth": null, "fourth_percent": 0}, "nominal_atomic_percent": {"Sb": 34.0, "Se": 66.0}, "method": "One cell of this glass. A learned potential (a NEP) made a melt of about 100 atoms at 1400 K. The DFT code then cooled it on r²SCAN+rVV10's own forces, from 1200 to 300 K at 14 K/ps under 0.3 GPa, at Γ, with large-core PAW datasets, a cutoff of 300 eV, a smearing of 0.15 eV, steps of 10 fs and a loose convergence of the electrons. It then relaxed the atoms and the volume at 0 K, with its usual datasets. One cell's values scatter about the glass's. The load was chosen to bring six trial glasses near their measured densities when a learned potential cooled them. So fast a quench leaves more disorder than a real glass has, and the composition may really crystallise or unmix. The DFT code calculated the cells in r²SCAN+rVV10 at Γ, without spin. A cell counts as relaxed if no force is over 0.15 eV/Å. A learned potential proposes how the ions follow a strain or a field, and directions in which it slides are pinned. That can leave one cell's modulus a fifth too high. The moduli are Voigt's averages, an upper bound. Neighbours are counted within 0.4 Å of the sum of their covalent radii but not across four-membered rings, and their means are over the atoms. The mean bond length averages each kind of bond's median. The formation energy is from the elements' crystals, in the same build and at the same cutoff but on their own k-meshes, with no correction. The electrons' responses are plain r²SCAN's. ε∞ and the Born charges are by perturbation theory, on a shifted 2×2×2 mesh. The spectrum is the DFT code's, of independent electrons on a 2×2×2 mesh, with the empty bands raised by HSE06's shift. Tauc's line is fitted where α is 100,000 to 400,000 per cm. The index is at 1550 nm, from that spectrum alone. The index leaves out the defects' absorption, below the Tauc gap or under 0.25 eV in r²SCAN. From that cut up to the foot of the range of Tauc's fit, or to 0.2 eV above the cut if that is higher, ε₂ is capped by a curve of Tauc's form, (1 − cut/E)², which is scaled to meet the spectrum there, so that ε₂ falls to zero with no step. That shape is a choice. The cut, and the share of ε₂ that the cap keeps, are the whole glass's. A nearly gapless cell's index can be a fifth from the others'. In plain r²SCAN this cell's gap is 1.22 eV at Γ, but 1.13 eV on the spectrum's mesh, so a gap at Γ overstates its band gap.", "check_against_measurements": "None of these values has been checked against measurements.", "atoms_in_the_cell": {"Sb": 34, "Se": 66}, "density_g_per_cm3": 4.948, "youngs_modulus_gpa": null, "mean_coordination": 2.42, "mean_bond_length_angstrom": 2.599, "formation_energy_ev_per_atom": -0.137, "static_dielectric_constant": 20.803, "refractive_index": 3.073, "tauc_gap_ev": 1.53, "bulk_modulus_gpa": null, "shear_modulus_gpa": null, "electronic_dielectric_constant": 9.5, "hse06_gap_between_levels_at_gamma_ev": 1.614, "failures": [], "structure_relaxed_by_dft": {"cubic_cell_side_angstrom": 14.641, "positions_angstrom": {"Sb": [[10.765, 4.48, 4.547], [10.632, 13.792, 13.661], [2.141, 9.686, 2.198], [6.086, 8.284, 10.561], [8.784, 2.624, 12.797], [10.452, 5.573, 9.125], [6.986, 10.296, 14.5], [9.725, 0.896, 8.304], [9.374, 12.108, 5.279], [13.337, 8.324, 5.172], [6.645, 1.023, 10.188], [4.813, 13.794, 14.391], [14.355, 0.134, 0.018], [3.811, 2.78, 0.872], [13.11, 13.32, 10.819], [8.918, 6.97, 1.24], [2.301, 13.126, 12.118], [1.384, 0.813, 3.456], [6.037, 7.557, 5.58], [2.926, 4.367, 4.789], [5.127, 10.822, 4.239], [0.287, 3.551, 12.251], [4.221, 3.484, 11.668], [13.147, 11.617, 7.674], [13.772, 6.974, 1.709], [8.008, 0.779, 1.43], [2.957, 9.613, 8.889], [8.821, 8.5, 7.452], [4.47, 12.763, 7.981], [1.615, 1.536, 7.261], [6.323, 6.038, 13.619], [11.003, 9.996, 0.662], [12.24, 1.104, 5.182], [12.6, 6.85, 12.659]], "Se": [[3.432, 5.767, 6.964], [7.612, 2.512, 8.317], [4.936, 11.508, 1.076], [3.12, 1.68, 13.21], [2.821, 7.404, 3.188], [14.148, 9.376, 2.784], [13.89, 14.242, 2.548], [10.839, 8.164, 2.559], [0.815, 8.552, 6.735], [0.642, 10.038, 10.192], [9.476, 8.453, 13.823], [1.729, 13.766, 6.318], [6.943, 5.807, 11.108], [3.799, 5.44, 13.317], [5.238, 4.559, 3.544], [8.329, 8.579, 4.874], [11.567, 5.058, 14.337], [12.905, 3.462, 10.594], [12.628, 14.101, 8.291], [4.611, 11.23, 10.168], [6.818, 13.289, 6.91], [5.624, 13.305, 4.823], [13.01, 5.55, 9.455], [6.685, 3.3, 5.015], [13.329, 8.823, 14.162], [6.939, 8.599, 1.853], [8.758, 11.438, 2.099], [11.589, 11.453, 3.976], [2.539, 11.243, 4.212], [9.608, 11.586, 12.613], [11.529, 9.227, 10.299], [10.877, 6.93, 6.974], [5.286, 8.733, 13.064], [0.42, 6.103, 12.835], [10.449, 11.026, 7.322], [7.346, 14.216, 13.833], [10.261, 11.205, 10.341], [1.991, 3.801, 10.328], [1.706, 13.123, 0.091], [1.741, 6.589, 1.23], [0.518, 0.2, 11.245], [1.028, 10.882, 12.348], [1.209, 12.306, 8.161], [12.934, 12.661, 13.971], [1.224, 6.363, 7.508], [6.995, 6.517, 7.746], [4.242, 0.338, 9.36], [9.586, 0.125, 5.747], [5.306, 9.838, 6.701], [13.777, 5.978, 4.333], [11.47, 3.145, 6.699], [4.582, 0.503, 1.951], [6.572, 3.287, 13.942], [0.152, 2.437, 5.204], [8.195, 13.681, 9.493], [1.3, 2.74, 1.723], [9.725, 5.074, 12.795], [10.045, 2.074, 0.347], [3.723, 7.442, 10.102], [13.529, 12.121, 5.14], [11.446, 0.506, 11.559], [8.625, 3.048, 3.742], [3.727, 2.107, 5.835], [11.843, 2.6, 3.087], [9.68, 7.7, 10.481], [9.785, 13.595, 2.184]]}}, "notes_on_the_results": {"why_null": "Values of youngs_modulus_gpa, bulk_modulus_gpa and shear_modulus_gpa that aren't known to be sound are left out."}, "run_times": ["melt and quench on a learned NEP in LAMMPS, and an anneal on PET-MAD-S 1.6, of which only 4 hot melts are used here, 6 runs (100 atoms): 1,310 to 1,643 s each on 4 vCPUs (AMD EPYC).", "r²SCAN+rVV10 dynamics in the DFT code, for one of a quench's four stages, 16 runs (100 atoms): 158 to 330 s each on one H200.", "r²SCAN+rVV10 relaxation, 4 runs (100 atoms): 100 to 160 s each on 8 vCPUs (AMD EPYC).", "r²SCAN optical spectrum and HSE06 levels in the DFT code, 4 runs (100 atoms): 133 to 197 s each on 16 vCPUs (AMD EPYC, Intel Xeon).", "r²SCAN+rVV10 elastic constants in the DFT code, with the ions' moves proposed by the learned potential PET-MAD-S 1.6, 4 runs (100 atoms): 192 to 575 s each on 16 vCPUs (AMD EPYC, Intel Xeon).", "r²SCAN response to a field in the DFT code, 4 runs (100 atoms): 367 to 3,628 s each on 16 vCPUs (AMD EPYC, Intel Xeon).", "r²SCAN+rVV10 force constants in the DFT code, along moves proposed by the learned potential PET-MAD-S 1.6, 4 runs (100 atoms): 136 to 377 s each on 16 vCPUs (AMD EPYC, Intel Xeon)."]}